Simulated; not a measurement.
{"material": "amorphous Sn₇₄Si₁₀Al₉W₇ oxide", "nominal_atomic_percent": {"Al": 2.98, "O": 66.94, "Si": 3.31, "Sn": 24.46, "W": 2.31}, "how_its_cells_were_made": "The learned potential PET-MAD-S 1.6 cooled 6 melts of about 99 atoms (starting temperature 3200 to 3700 K) at 70 to 82 K/ps, with its pressure corrected to DFT's, to 45% of their starting temperature, and then to 300 K in a few ps. VASP, in r²SCAN+rVV10 without spin, then relaxed each glass's atoms and volume at 0 K. Springs kept the hot anions from pairing. So fast a quench leaves more disorder than a real glass has, and the composition may really crystallise or unmix.", "cell": "Number 2 of 6. One cell's values scatter about the glass's.", "atoms_in_the_cell": {"Al": 2, "O": 66, "Si": 3, "Sn": 24, "W": 3}, "structure": {"method": "A learned potential's quench, last relaxed in r²SCAN+rVV10 by our DFT code.", "cubic_cell_side_angstrom": 10.963, "positions_angstrom": {"Al": [[5.16, 0.96, 10.08], [2.54, 10.28, 10.02]], "O": [[2.75, 10.14, 5.35], [6.91, 1.23, 10.46], [7.38, 3.53, 2.07], [10.09, 8.06, 5.58], [0.21, 10.02, 1.7], [6.0, 7.45, 1.53], [5.09, 1.41, 1.21], [1.28, 5.05, 3.43], [1.22, 8.03, 3.68], [7.34, 8.4, 4.87], [6.92, 6.91, 9.1], [10.55, 2.58, 9.16], [8.51, 3.71, 10.52], [1.01, 6.09, 8.29], [1.37, 2.81, 5.08], [9.55, 10.85, 10.02], [5.83, 6.02, 6.52], [8.52, 5.81, 1.19], [9.44, 5.45, 3.95], [1.71, 3.4, 8.07], [4.77, 2.94, 6.93], [1.78, 0.85, 9.98], [9.05, 8.36, 0.4], [9.73, 2.65, 5.93], [7.16, 2.27, 6.16], [2.6, 6.78, 1.51], [7.69, 10.6, 1.9], [1.68, 7.79, 6.4], [0.38, 5.39, 5.88], [4.71, 5.45, 2.77], [9.13, 7.79, 2.95], [6.53, 1.49, 3.6], [8.47, 0.09, 5.63], [7.89, 9.18, 7.76], [5.94, 4.93, 0.03], [0.05, 4.22, 0.48], [8.65, 1.1, 7.92], [3.21, 3.72, 1.3], [5.09, 10.35, 3.06], [2.63, 0.85, 2.66], [4.57, 4.92, 8.67], [6.93, 3.65, 8.42], [3.81, 7.3, 4.34], [8.55, 6.29, 6.28], [3.17, 9.2, 1.88], [0.12, 10.89, 7.31], [5.47, 0.23, 5.78], [2.56, 9.77, 8.31], [6.97, 6.09, 3.86], [0.33, 0.02, 4.46], [9.58, 5.4, 8.75], [4.99, 0.31, 8.49], [10.34, 2.98, 2.96], [3.24, 5.1, 5.63], [5.74, 3.83, 4.58], [0.01, 6.79, 1.29], [2.54, 1.26, 6.88], [9.12, 1.68, 0.91], [5.23, 8.86, 6.95], [1.66, 8.79, 10.5], [10.69, 8.31, 8.36], [3.69, 7.4, 9.09], [2.13, 5.14, 10.37], [3.83, 2.04, 4.78], [4.05, 10.64, 10.89], [4.67, 2.67, 9.63]], "Si": [[8.62, 1.56, 6.32], [9.4, 7.2, 1.45], [5.33, 3.51, 8.33]], "Sn": [[4.01, 4.4, 10.59], [7.65, 5.17, 9.49], [1.66, 4.98, 1.48], [1.28, 8.37, 1.55], [8.73, 1.83, 9.79], [4.26, 7.5, 2.37], [6.94, 9.82, 6.16], [9.33, 3.71, 1.46], [5.07, 5.7, 4.79], [2.05, 0.96, 4.63], [0.44, 4.47, 9.38], [5.28, 7.1, 8.03], [10.65, 3.93, 4.62], [1.83, 7.88, 8.61], [2.83, 3.3, 6.39], [1.04, 1.42, 8.29], [7.1, 1.5, 1.61], [0.76, 9.26, 5.26], [6.54, 5.48, 1.88], [1.88, 6.43, 4.82], [9.38, 10.25, 0.99], [10.3, 6.65, 7.2], [3.94, 10.51, 7.02], [9.57, 10.0, 8.21]], "W": [[4.01, 0.01, 1.9], [8.5, 6.96, 4.57], [5.72, 2.11, 5.03]]}}, "density": {"method": "The volume that VASP's r²SCAN+rVV10 gave after the learned potential's quench.", "known_error": "It was 4% from the measured density (root mean square) in 45 oxide glasses and dense films.", "g_per_cm3": 5.79}, "thermal_conductivity": {"method": "Calculated by the harmonic theory of Allen and Feldman, in r²SCAN+rVV10 without spin, by our plane-wave PAW DFT code. That relaxed the cell's atoms again at its volume, to 0.003 eV/Å, and found its force constants by perturbation theory, at 500 eV and Γ. They were interpolated to 4×4×4 wavevectors, with the long-ranged forces of the Born charges. A mode's diffusivity sums its couplings to the others by the heat flux, and we gave that sum's delta function a Gaussian's standard deviation of 1.2 meV, which is four spacings of the lower half of the modes. The modes have Bose–Einstein statistics, and the structure is frozen at every temperature. Anharmonicity, the long free paths of sound waves, any electrons' heat and a film's interfaces are left out.", "known_error": "It usually reads low, and it failed its check on films. For about 55 bulk oxide glasses at room temperature, it gave a median 0.8 of the measured value, and 0.65 to 1.1 for eight in ten. About a quarter of those were measured as diffusivities, which we multiplied by our own heat capacities. For 19 oxide and nitride films the median was 0.8 too, but that range was 0.5 to 1.6, and it predicted the changes between one laboratory's films no better than assuming none. In–Zn and In–Ga–Zn oxides read 0.45 to 0.75, and no oxide of Hf or Zr could be checked. Other temperatures are nearly unchecked, and the cold values can be much lower still, as Si₃N₄'s was at 100 K.", "at_300_k_w_per_m_k": 0.641, "along_x_y_and_z_at_300_k_w_per_m_k": [0.678, 0.623, 0.621], "by_temperature_w_per_m_k": {"100 K": 0.356, "150 K": 0.469, "200 K": 0.546, "250 K": 0.601, "300 K": 0.641, "400 K": 0.691, "500 K": 0.719, "600 K": 0.736}}, "dielectric_response": {"method": "Perturbation theory in r²SCAN+rVV10 by our DFT code, on a shifted 2×2×2 mesh, with the ions' part from the harmonic modes at Γ. One soft mode can dominate that part in a cell.", "known_error": "These weren't themselves checked against measurements. In 356 oxide cells both constants were a median 2% above those of a method in VASP, whose static constant erred by about 25% against measured oxides. That one was 1.6 to 1.8 times too high for five of nine films with much La or Zr, and only 0.4 to 0.6 of the four highest measured constants, those of Nb₂O₅, SrTa₂O₆, LaLuO₃ and a bismuth borate.", "electronic_dielectric_constant": 3.8, "static_dielectric_constant": 11.6, "mean_born_charges_e": {"Al": 2.88, "O": -1.99, "Si": 3.44, "Sn": 4.06, "W": 5.89}}, "run_times": ["r²SCAN+rVV10 relaxation, perturbation theory with a field and Allen–Feldman sums in our DFT code (98 atoms): 587 s on 16 vCPUs (AMD EPYC)."]}